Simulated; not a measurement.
{"formula": "Sc2FeGa8", "space_group": "P4/mmm", "property": "plasma frequency and Fermi velocity", "method": {"name": "r²SCAN", "program": "The DFT code and BoltzTraP2 26.3.1", "known_error": "In our tests on 28 metals, its plasma frequencies missed the measured ones by 13% in the median and were mostly too high, most of all in the magnets Fe and FeSn, at 1.7 and 2.6 times the measured."}, "notes": ["BoltzTraP2 interpolated the bands from 975 irreducible k-points. The sums over the Fermi surface are at 300 K, without spin–orbit coupling. The plasma frequency is Drude's, unscreened. All electrons are taken to have one mean free path λ, which isn't calculated. Correlations that make electrons heavier are left out.", "These are the figures of the magnetic order that is given, and can change much with that order.", "The remaining notes are on the crystal's structure and ground state.", "r²SCAN puts the magnetic metals Cr, Fe and Co too low in energy beside many of their compounds, so one that has been made can seem unstable, most of all where that element is among its competing phases.", "r²SCAN can give a metal moments that are too large, or that the real one lacks, and can choose the wrong order."], "values": {"plasma_frequency_eV": 3.53, "rms_fermi_velocity_1e5_m_per_s": 4.97, "resistivity_times_mean_free_path_1e-16_ohm_m2": 21.5, "lowest_plasma_frequency_eV": 3.5, "highest_plasma_frequency_eV": 3.57, "resistivity_times_mean_free_path_along_best_axis_1e-16_ohm_m2": 20.9, "resistivity_times_mean_free_path_along_worst_axis_1e-16_ohm_m2": 21.8}, "structure": {"cell": {"a": 4.093, "c": 10.766}, "sites": [["Sc", "2g", 0, 0, 0.3111], ["Fe", "1a", 0, 0, 0], ["Ga", "2e", 0, 0.5, 0.5], ["Ga", "2h", 0.5, 0.5, 0.3085], ["Ga", "4i", 0, 0.5, 0.1232]], "relaxed_in": "r²SCAN", "starting_structure": "a calculated one, made by putting other elements into a structure from the Materials Project or the Crystallography Open Database and relaxing it with the learned potential PET-OMat"}, "ground_state": {"method": "r²SCAN", "program": "dft", "energy_above_hull_meV_per_atom": 3, "magnetic_order": "antiferromagnetic"}, "notes_on_the_results": {"notes": ["The plasma frequency is 3.50 eV in the ab plane and 3.57 along c, with a root mean square of 3.53. On their own k-mesh, these sums have 0.32 states per eV and atom at the Fermi level.", "The resistivity times λ is 21.8 × 10⁻¹⁶ Ω m² in the ab plane and 20.9 along c, with a harmonic mean of 21.5."]}, "run_times": {"this_property": ["r²SCAN single point with band energies, 10 runs (22 atoms, 243 k-points, spin-polarised): from 22 s (bands at 30 k-points) to 2.4 min (bands at 320 k-points) on 16 vCPUs (AMD EPYC), summing to 15 min.", "BoltzTraP2, band interpolation and Boltzmann transport, 5 runs (22 atoms): from 3 s (16 bands, 30 irreducible k-points) to 14 s (18 bands, 975 irreducible k-points) on 4 vCPUs (AMD EPYC), summing to 35 s.", "Together these used 3.9 vCPU-hours."]}}